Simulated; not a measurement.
{"material": "amorphous SiO₂/largely crystalline HfO₂ with an oxide layer of 50% Ba and 50% Mg, at 10.9×10¹⁴ cations/cm²", "family": "thinner and thicker dipole layers between amorphous silica and largely crystalline hafnia", "design": {"dopant": "Ba", "codopant": "Mg", "share": 50, "cations": 12}, "added_cations_1e14_per_cm2": {"Ba": 5.44, "Mg": 5.44}, "method": "Learned potentials made this structure. NEP89 quenched the two films, and PET-MAD relaxed them, and then, with every mass set to 25 u, melted the middle of the stack at 5000 K, held it at 3200 K for 4.5 ps, cooled it to 1400 K in 9 ps and then to 100 K, and relaxed it. r²SCAN at 500 eV (PAW, Γ point, dipole correction) then relaxed it for up to 12 steps, towards 0.12 eV/Å. Atoms tagged 0 stayed where the potentials put them, and those tagged 2 moved as one body. The undoped stacks' and crystalline oxides' values were calculated beforehand in the DFT code, with the same PAW files. A threshold shift is the vacuum step of a blank, which is the same stack with a layer of HfO₂, less this stack's. The blank's layer has as many cations as this one. What HSE06 adds to the blank is taken from a blank with eight. No cell was tested for whether bonds still join the silica to the hafnia.", "check_against_measurements": "At this dose the method failed its check. With La, Al and Y, mean shifts from the blank were 0.37 V off, where predicting no shift gives 0.29, though the three came out in the measured order. From the stack with no layer, which wasn't the check's zero, they were 0.20 V off. The measured values were interpolated or scaled from other doses, and the other elements and quantities are unchecked at this one. No measured shift was compared for Ba. Measured with Mg alone, in other stacks: −0.2 V (Ritzenthaler et al., ICICDT 2015) and −0.5 V (Sato et al., VLSI Symposium 2008), both at unknown doses.", "limits": "There is no silicon channel, gate metal or fixed charge, and the layer was put at the interface by hand. The potentials have no explicit long-range electrostatics. PET-MAD's energies favour large dipoles more than r²SCAN's do, so it probably exaggerates differences between layers. The slab's free faces can set its gap. The melt's height is fixed by an assumed volume for each oxide, which the added thickness mostly repeats.", "note": "This is one small glass. Its step scatters from glass to glass by 0.6 to 1.2 V, depending on the layer, so only the mean of many is a prediction. A state's shares are as the DFT code divides it among the atoms, and another division would give other shares.", "zero_of_the_shifts": "The blank only adds HfO₂ to HfO₂, which should shift nothing, yet its vacuum step lies 0.41 ± 0.05 V from that of the stack with no layer, for an unknown cause. So the zero of these shifts is unsure by about that much, and those from the blank were mostly more negative than the measured ones.", "threshold_shift_of_all_cells_V": {"mean": -1.386, "standard_error": 0.094, "cells": 127, "mean_from_the_stack_with_no_layer": -0.976}, "r2SCAN": {"vacuum_step_hafnia_less_silica_eV": -2.298, "slab_gap_eV": 3.032, "highest_filled_state_shares": {"O": 0.93, "Si": 0.02, "Hf": 0.0, "Mg": 0.01, "Ba": 0.04}, "lowest_empty_state_shares": {"O": 0.4, "Si": 0.0, "Hf": 0.6, "Mg": 0.0, "Ba": 0.0}, "threshold_shift_V": 0.542, "largest_force_left_eV_per_angstrom": 0.075, "dopants": {"Ba": {"effective_coordination_number": 5.4, "oxygen_bond_angstrom": 2.7, "share_of_its_oxygens_on_Si": 0.59, "share_of_its_oxygens_on_Hf": 0.41}, "Mg": {"effective_coordination_number": 4.06, "oxygen_bond_angstrom": 2.002, "share_of_its_oxygens_on_Si": 0.62, "share_of_its_oxygens_on_Hf": 0.33}}, "Si_O_Si_bridges": 40, "oxygens_on_one_Si": 16, "O_O_bonds": 0}, "structure_from_the_learned_potentials": {"cell_angstrom": [10.5, 10.5, 30.0], "elements": "O O O O O O O O O Si O O Si Si O Si Si Si O O O O O O O Si O O O O O Si O O O O O O O O O O Si Si Si O Si O O O Si O O O Si Si O O Si Si Si O Si O Si Si O O Si O Si Si O Hf O O Hf Hf Hf O O Hf Hf O O O O Hf O O O O Hf Hf Hf Hf Hf O O O O Hf Hf O O O Hf O Hf O O O Hf Hf O O Hf O O Hf O Hf O O O Hf Hf O O O O O O Hf O O O O O O O O O O Mg O Mg O O O O O Mg O Mg Ba Ba Mg Ba Ba O O Mg Ba Ba O O O", "tags": "011011101101010001010010001001110010000111001101111111010001000001001111211122121221111211221111112221122222122211212222221212211111221222121111111111111111111111111111", "positions_angstrom": [[2.528, 2.356, 7.785], [2.461, 8.146, 11.113], [9.515, 0.448, 10.625], [9.384, 2.866, 5.512], [5.498, 3.784, 12.185], [1.74, 1.888, 15.246], [5.272, 7.23, 15.809], [5.701, 1.542, 8.17], [4.956, 1.754, 10.636], [2.394, 8.622, 9.547], [9.777, 0.232, 5.782], [9.762, 8.304, 10.479], [1.121, 2.605, 8.559], [0.559, 2.41, 14.295], [4.651, 5.591, 5.242], [5.046, 5.304, 8.397], [5.757, 1.38, 6.557], [10.093, 9.724, 9.705], [10.267, 6.33, 7.598], [9.041, 3.051, 11.703], [6.161, 8.542, 7.9], [0.676, 4.146, 8.402], [4.43, 9.204, 12.62], [8.3, 8.687, 6.23], [2.06, 7.514, 8.383], [2.782, 2.344, 6.166], [2.317, 0.17, 11.764], [6.246, 7.569, 5.457], [6.214, 5.723, 7.365], [7.807, 6.736, 11.29], [1.212, 9.75, 9.461], [9.403, 6.75, 10.912], [2.756, 3.814, 5.478], [6.211, 10.37, 6.083], [7.455, 2.104, 9.94], [10.495, 1.789, 7.718], [9.468, 9.701, 8.236], [2.093, 6.323, 6.073], [4.251, 1.66, 5.944], [3.904, 9.102, 9.159], [1.341, 2.155, 10.111], [6.157, 8.575, 10.527], [6.706, 8.83, 6.403], [8.045, 3.649, 6.099], [2.879, 9.216, 12.381], [3.061, 2.765, 12.047], [3.29, 5.213, 6.061], [5.628, 6.607, 12.415], [0.494, 4.052, 14.27], [4.851, 6.627, 9.319], [4.693, 2.416, 12.113], [5.579, 3.998, 9.24], [7.304, 8.671, 13.021], [10.314, 6.265, 12.113], [1.117, 7.121, 7.112], [8.402, 1.672, 11.215], [1.428, 1.684, 5.518], [7.371, 4.934, 5.27], [9.78, 4.975, 8.364], [1.881, 1.72, 11.599], [6.162, 5.963, 5.759], [6.855, 2.518, 6.122], [9.676, 9.382, 6.666], [8.59, 4.231, 7.539], [10.389, 1.69, 6.086], [5.281, 8.229, 9.223], [3.717, 4.89, 7.591], [0.492, 8.458, 6.42], [6.602, 7.768, 11.887], [9.344, 5.556, 9.785], [5.925, 2.392, 9.511], [5.286, 8.793, 16.331], [3.484, 9.157, 24.758], [3.699, 4.177, 19.41], [8.418, 3.268, 19.634], [3.621, 3.892, 17.5], [1.735, 2.756, 24.327], [1.736, 8.005, 24.325], [10.294, 4.318, 19.217], [6.987, 6.716, 24.694], [8.014, 4.886, 13.599], [3.484, 5.341, 23.227], [5.235, 8.004, 24.326], [0.576, 9.137, 16.426], [8.888, 8.38, 19.169], [8.518, 0.542, 18.843], [6.98, 5.611, 21.008], [10.489, 0.092, 23.227], [10.438, 0.231, 21.128], [0.279, 2.539, 20.084], [10.483, 3.907, 24.751], [5.234, 9.472, 22.938], [1.734, 1.128, 20.548], [5.058, 1.372, 20.585], [5.18, 6.93, 20.664], [4.422, 5.388, 16.332], [6.923, 4.533, 18.898], [6.774, 8.18, 20.562], [10.486, 6.718, 24.694], [3.486, 1.467, 24.7], [1.736, 4.221, 22.936], [7.103, 9.655, 19.146], [10.319, 7.935, 17.724], [8.738, 9.476, 22.934], [1.737, 1.494, 22.746], [8.738, 6.746, 22.74], [8.735, 2.754, 24.32], [10.486, 9.159, 24.751], [8.906, 1.504, 20.529], [6.982, 3.905, 24.747], [5.232, 1.493, 22.74], [6.986, 1.466, 24.691], [8.545, 6.919, 20.577], [1.885, 6.677, 20.552], [5.235, 6.744, 22.742], [5.22, 0.052, 19.107], [5.234, 2.755, 24.321], [8.735, 4.224, 22.932], [8.741, 1.496, 22.738], [10.485, 5.34, 23.225], [1.738, 6.743, 22.742], [6.986, 0.089, 23.225], [3.251, 2.542, 20.423], [3.485, 3.908, 24.753], [10.061, 6.471, 16.524], [6.984, 5.341, 23.225], [3.485, 0.09, 23.231], [8.682, 5.717, 18.975], [3.748, 9.061, 16.889], [2.013, 0.327, 18.827], [1.231, 7.719, 19.038], [3.491, 0.153, 21.171], [1.738, 9.469, 22.934], [8.737, 8.008, 24.322], [7.017, 0.557, 21.016], [3.485, 6.716, 24.697], [10.486, 1.466, 24.697], [5.233, 4.222, 22.931], [2.58, 6.202, 15.81], [6.986, 9.157, 24.751], [10.402, 5.918, 20.996], [5.601, 3.123, 19.645], [6.55, 4.629, 17.006], [4.611, 4.292, 14.836], [2.274, 8.27, 15.61], [1.79, 5.013, 19.424], [9.745, 4.515, 12.78], [5.146, 5.736, 19.026], [2.014, 8.759, 13.683], [9.68, 1.684, 14.773], [3.595, 5.527, 21.135], [6.465, 8.762, 17.511], [3.402, 9.456, 18.825], [5.701, 9.951, 15.296], [0.867, 5.071, 16.002], [3.364, 5.642, 12.896], [7.74, 6.671, 15.164], [6.848, 5.086, 12.062], [9.84, 9.865, 13.235], [4.055, 1.66, 15.838], [0.731, 1.877, 12.731], [5.014, 1.478, 13.377], [5.949, 10.196, 13.295], [7.252, 2.734, 14.405], [0.138, 1.18, 17.192], [3.564, 7.96, 20.197], [0.166, 3.852, 17.434], [7.667, 0.901, 12.433]]}, "structure_after_r2SCAN": {"cell_angstrom": [10.5, 10.5, 30.0], "elements": "O O O O O O O O O Si O O Si Si O Si Si Si O O O O O O O Si O O O O O Si O O O O O O O O O O Si Si Si O Si O O O Si O O O Si Si O O Si Si Si O Si O Si Si O O Si O Si Si O Hf O O Hf Hf Hf O O Hf Hf O O O O Hf O O O O Hf Hf Hf Hf Hf O O O O Hf Hf O O O Hf O Hf O O O Hf Hf O O Hf O O Hf O Hf O O O Hf Hf O O O O O O Hf O O O O O O O O O O Mg O Mg O O O O O Mg O Mg Ba Ba Mg Ba Ba O O Mg Ba Ba O O O", "tags": "011011101101010001010010001001110010000111001101111111010001000001001111211122121221111211221111112221122222122211212222221212211111221222121111111111111111111111111111", "positions_angstrom": [[2.528, 2.356, 7.785], [2.459, 8.174, 11.071], [9.472, 0.434, 10.625], [9.384, 2.866, 5.512], [5.43, 3.83, 12.13], [1.566, 1.941, 15.248], [4.936, 7.38, 15.646], [5.701, 1.542, 8.17], [4.906, 1.784, 10.607], [2.379, 8.658, 9.507], [9.777, 0.232, 5.782], [9.763, 8.306, 10.451], [1.121, 2.605, 8.559], [0.455, 2.432, 14.203], [4.651, 5.591, 5.242], [5.046, 5.304, 8.397], [5.757, 1.38, 6.557], [10.079, 9.731, 9.702], [10.267, 6.33, 7.598], [9.029, 2.984, 11.727], [6.161, 8.542, 7.9], [0.676, 4.146, 8.402], [4.358, 9.18, 12.663], [8.3, 8.687, 6.23], [2.06, 7.514, 8.383], [2.782, 2.344, 6.166], [2.436, 0.234, 11.636], [6.246, 7.569, 5.457], [6.214, 5.723, 7.365], [7.76, 6.793, 11.2], [1.196, 9.778, 9.449], [9.37, 6.773, 10.88], [2.756, 3.814, 5.478], [6.211, 10.37, 6.083], [7.436, 2.12, 9.931], [10.495, 1.789, 7.718], [9.468, 9.701, 8.236], [2.093, 6.323, 6.073], [4.251, 1.66, 5.944], [3.882, 9.133, 9.098], [1.284, 2.165, 10.103], [6.086, 8.638, 10.511], [6.706, 8.83, 6.403], [8.045, 3.649, 6.099], [2.83, 9.278, 12.323], [2.988, 2.847, 11.981], [3.29, 5.213, 6.061], [5.591, 6.634, 12.363], [0.411, 4.065, 14.121], [4.835, 6.64, 9.311], [4.61, 2.476, 12.058], [5.582, 4.015, 9.252], [7.228, 8.69, 12.988], [10.27, 6.292, 12.091], [1.117, 7.121, 7.112], [8.36, 1.639, 11.2], [1.428, 1.684, 5.518], [7.371, 4.934, 5.27], [9.78, 4.975, 8.364], [1.863, 1.733, 11.56], [6.162, 5.963, 5.759], [6.855, 2.518, 6.122], [9.676, 9.382, 6.666], [8.59, 4.231, 7.539], [10.389, 1.69, 6.086], [5.248, 8.251, 9.193], [3.717, 4.89, 7.591], [0.492, 8.458, 6.42], [6.553, 7.801, 11.832], [9.328, 5.538, 9.791], [5.909, 2.4, 9.501], [4.998, 8.928, 16.182], [3.084, 9.447, 24.527], [3.322, 4.413, 19.202], [8.047, 3.535, 19.466], [3.25, 4.068, 17.322], [1.335, 3.047, 24.096], [1.336, 8.296, 24.094], [9.917, 4.544, 18.963], [6.587, 7.006, 24.463], [7.911, 4.925, 13.464], [3.084, 5.632, 22.996], [4.835, 8.295, 24.095], [0.178, 9.291, 16.157], [8.506, 8.629, 18.952], [8.102, 0.808, 18.622], [6.584, 5.877, 20.779], [10.089, 0.382, 22.996], [10.046, 0.482, 20.908], [-0.104, 2.74, 19.786], [10.083, 4.197, 24.52], [4.834, 9.762, 22.707], [1.355, 1.356, 20.319], [4.672, 1.629, 20.359], [4.785, 7.191, 20.416], [4.063, 5.549, 16.147], [6.546, 4.766, 18.711], [6.393, 8.439, 20.401], [10.086, 7.008, 24.463], [3.086, 1.757, 24.469], [1.336, 4.511, 22.705], [6.723, 9.889, 18.978], [9.887, 8.1, 17.444], [8.338, 9.766, 22.703], [1.337, 1.784, 22.515], [8.338, 7.037, 22.508], [8.335, 3.045, 24.089], [10.086, 9.449, 24.52], [8.523, 1.759, 20.297], [6.582, 4.196, 24.516], [4.832, 1.783, 22.509], [6.586, 1.756, 24.46], [8.16, 7.168, 20.339], [1.481, 6.916, 20.296], [4.835, 7.034, 22.511], [4.856, 0.342, 18.858], [4.834, 3.046, 24.09], [8.335, 4.514, 22.701], [8.341, 1.786, 22.507], [10.085, 5.631, 22.994], [1.338, 7.033, 22.511], [6.586, 0.379, 22.994], [2.86, 2.774, 20.192], [3.085, 4.198, 24.522], [9.712, 6.631, 16.248], [6.584, 5.631, 22.994], [3.085, 0.38, 23.0], [8.304, 5.974, 18.727], [3.45, 9.287, 16.656], [1.662, 0.506, 18.636], [0.803, 7.858, 18.737], [3.118, 0.407, 20.955], [1.338, 9.76, 22.703], [8.337, 8.298, 24.091], [6.625, 0.801, 20.806], [3.085, 7.006, 24.466], [10.086, 1.756, 24.466], [4.833, 4.512, 22.7], [2.242, 6.38, 15.688], [6.586, 9.447, 24.52], [10.01, 6.174, 20.784], [5.221, 3.38, 19.474], [6.188, 4.773, 16.829], [4.269, 4.458, 14.659], [1.992, 8.411, 15.457], [1.401, 5.224, 19.218], [9.646, 4.542, 12.688], [4.768, 5.973, 18.796], [1.841, 8.919, 13.558], [9.54, 1.751, 14.638], [3.204, 5.8, 20.907], [6.035, 8.829, 17.479], [3.101, 9.712, 18.577], [5.612, 10.07, 15.233], [0.562, 5.226, 15.777], [3.216, 5.713, 12.632], [7.374, 6.714, 14.962], [6.763, 5.122, 11.918], [9.729, 9.851, 13.298], [3.9, 1.804, 15.741], [0.732, 1.782, 12.71], [4.91, 1.54, 13.325], [5.873, 10.257, 13.212], [7.16, 2.78, 14.276], [-0.189, 1.329, 17.051], [3.164, 8.203, 19.93], [-0.253, 4.043, 17.196], [7.55, 0.882, 12.38]]}, "run_times": ["melt and quench of 2 cells with the learned potential PET-MAD, 64 runs (168 atoms): 2,081 to 5,093 s each on 4 vCPUs (AMD EPYC, Intel Xeon).", "r²SCAN relaxation, 127 runs (168 atoms): 87 to 958 s each on 16 vCPUs (AMD EPYC, Intel Xeon).", "HSE06 single point, 4 runs (168 atoms): 447 to 773 s each on 16 vCPUs (AMD EPYC, Intel Xeon)."]}